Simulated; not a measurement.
{"formula": "AgMgF6", "space_group": "P-31c", "property": "band gap and magnetic moments under pressure", "method": {"name": "r²SCAN, from cells of slightly less and more volume with the shape and atoms relaxed, at 0 K", "program": "dft", "known_error": "In our tests of r²SCAN on nine mostly stiff crystals without moments, the gap's dE/d ln V was on average 1.0 eV from the measured one and its dE/dP 7 meV per GPa, though a soft crystal's error per GPa can be many times that, and those tests say nothing of a magnet's slopes."}, "notes": ["The remaining notes are on the crystal's structure and ground state.", "r²SCAN can choose the wrong magnetic order, or give one to a crystal that really has none."], "caution": "Some of these results are doubtful; see the notes after them.", "values": {"gap_slope_with_pressure_meV_per_GPa": -20.9, "gap_slope_with_log_volume_eV": 0.93, "least_direct_gap_slope_with_log_volume_eV": 1.29, "log_moment_slope_with_log_volume": 0.08, "hydrostatic_bulk_modulus_GPa": 44.4}, "structure": {"cell": {"a": 4.903, "c": 9.341}, "sites": [["Ag", "2b", 0, 0, 0], ["Mg", "2c", "1/3", "2/3", 0.25], ["F", "12i", 0.0088, 0.3315, 0.1244]], "relaxed_in": "r²SCAN", "starting_structure": "a calculated one from the Alexandria database"}, "ground_state": {"method": "r²SCAN", "program": "dft", "energy_above_hull_meV_per_atom": 40, "band_gap_eV": 0.63, "magnetic_order": "antiferromagnetic", "kind_of_order_is_decided_in_this_method": false}, "notes_on_the_results": {"notes": ["With 2% less and more volume (steps of 0.02 in ln V), and the shape and atoms relaxed, in the same magnetic order, the pressure changes by +0.96 and −0.82 GPa, which is a bulk modulus of 44.4 GPa. Each 1% of volume changes a by 0.42% and c by 0.15%.", "The r²SCAN gap changes by −20 meV when squeezed and by +18 meV when stretched, so dE/d ln V is 0.93 eV and dE/dP is −20.9 meV per GPa.", "The least direct gap changes by −25 meV when squeezed and by +27 meV when stretched, so its dE/d ln V is 1.29 eV and its dE/dP is −29.0 meV per GPa.", "The integral of the spin density's size, which is 0.13 μB per atom, changes by −0.17% when squeezed and by +0.16% when stretched, so d ln m/d ln V is 0.08.", "A slope of under 1 eV in the volume is within the method's error, so even its sign is unsure.", "The remaining notes are on the crystal's structure and ground state.", "The magnetic order is undecided, since the lowest states are too close to rank with confidence.", "The gap depends on the order: in r²SCAN and on the same k-points, another state, with a net moment of 1.0 μB per formula unit, has a gap that is 0.14 eV narrower.", "A distortion to a lower symmetry strains the crystal by up to 1.4% and shifts atoms by up to 0.09 Å, which is averaged out in the structure that is given.", "Without a U, the gap in r²SCAN of a compound with moments on an open d shell can be several times too narrow."]}, "run_times": {"this_property": ["r²SCAN relaxation in a fixed cell, 9 runs (16 atoms, 240 k-points, spin-polarised): from 25 s (5 steps) to 4.8 min (8 steps) on 16 vCPUs, summing to 13 min.", "r²SCAN single point with band energies, 3 runs (16 atoms, 240 k-points, spin-polarised): from 27 s (bands at 75 k-points) to 36 s (bands at 97 k-points) on 16 vCPUs (Intel Xeon), summing to 98 s.", "Together these used 4.0 vCPU-hours."]}}